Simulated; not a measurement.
{"formula": "Ba2Fe2P2N", "space_group": "C2/m", "property": "relaxed structure and formation energy", "method": {"name": "r²SCAN", "program": "dft", "known_error": "On compounds other than oxides and halides in our tests, it missed measured formation enthalpies by 0.06 eV per atom and volumes by 1.6% on average. Its competing phases and elements may have used any of our builds. Put on one zero, their energies agreed within 0.13 meV per atom in nine of ten, but about one magnetic run in fifty ended in another state."}, "notes": ["A learned potential took the relaxation's first steps, and DFT finished it. No distortion of lower symmetry was looked for, except any that an order of spins or orbitals brings, so the crystal may be unstable against one.", "The hull is built from a list of measured and predicted phases of these elements, in the same method. Most of those were relaxed by a learned potential and then loosely by DFT, which in a few left the potential's cell as it was.", "In our tests the cohesive energies of 22 transition metals missed by 0.4 eV per atom on average, and a compound carries its elements' errors in proportion.", "Our list of phases has no other structure of this formula, so none was compared.", "Its gap is called direct or indirect in the zone of the magnetic cell, which is 4 times as large as the crystal's primitive cell and folds its bands.", "r²SCAN's large moments can open a gap in a chalcogenide or pnictide of Fe, Co or Ni that is really a metal, as FeSe is, though a real gap may also be over twice as wide.", "r²SCAN can choose the wrong magnetic order, or give one to a crystal that really has none."], "caution": "Some of these results are doubtful; see the notes after them.", "values": {"formation_energy_eV_per_atom": -0.908, "energy_above_hull_meV_per_atom": 0, "cohesive_energy_eV_per_atom": 4.47, "band_gap_eV": 0.46, "gap_is_direct": false, "least_direct_gap_eV": 0.53, "density_g_per_cm3": 5.31, "volume_Å3_per_atom": 20.64, "magnetic_order": "antiferromagnetic", "kind_of_order_is_decided_in_this_method": true, "net_moment_μB_per_formula_unit": 0.0, "dimensions_of_bonding": 3, "is_polar": false, "nearest_neighbours_Å": {"Fe–N": 1.85, "Fe–P": 2.37, "Ba–N": 2.85}, "neighbours": {"Ba": "2 N at 2.85 Å (89° apart), 5 P (1 at 3.15, 2 at 3.32 and 2 at 3.51 Å) and 4 Fe (2 at 3.31 and 2 at 3.49 Å) [1 more P at 3.92 Å]", "Fe": "1 N at 1.85 Å and 3 P at 2.37 Å [FeNP₃ tetrahedron, angles 101 to 115°]", "P": "3 Fe at 2.37 Å and 5 Ba (1 at 3.15, 2 at 3.32 and 2 at 3.51 Å)", "N": "2 Fe at 1.85 Å (180° apart) and 4 Ba at 2.85 Å"}, "shortest_distances_of_other_pairs_Å": {"Fe–Fe": 3.03, "Ba–Ba": 3.66}, "lowest_mixture_of_other_formulas": [{"formula": "Ba5P4", "space_group": "Cmce", "share_of_atoms": 0.337, "formation_energy_eV_per_atom": -1.27, "structure_is_from": "the Materials Project"}, {"formula": "Ba3P3N7", "space_group": "P2/c", "share_of_atoms": 0.265, "formation_energy_eV_per_atom": -1.146, "structure_is_by_analogy": true}, {"formula": "Fe", "share_of_atoms": 0.211}, {"formula": "BaFe2P2", "space_group": "I4/mmm", "share_of_atoms": 0.187, "formation_energy_eV_per_atom": -0.812, "structure_is_from": "the Materials Project"}], "energy_above_that_mixture_meV_per_atom": -25}, "structure": {"cell": {"a": 11.454, "b": 3.992, "c": 7.459, "beta": 122.07}, "sites": [["Ba", "4i", 0.447, 0, 0.6922], ["Fe", "4i", 0.1799, 0, 0.0649], ["P", "4i", 0.2002, 0, 0.7648], ["N", "2a", 0, 0, 0]], "relaxed_in": "r²SCAN", "before_relaxation": {"source": "a calculated one from the Alexandria database", "space_group": "C2/m", "cell": {"a": 11.012, "b": 3.886, "c": 7.494, "beta": 122.64}, "sites": [["Ba", "4i", 0.4394, 0, 0.6781], ["Fe", "4i", 0.1788, 0, 0.0559], ["P", "4i", 0.206, 0, 0.7823], ["N", "2a", 0, 0, 0]]}}, "notes_on_the_results": {"notes": ["Through its 5 P and 2 N, Ba shares faces with 3 Ba, edges with 5 Ba and 6 Fe, and corners with 6 Ba and 7 Fe. Through its 3 P and 1 N, Fe shares edges with 6 Ba and 2 Fe, and corners with 7 Ba and 3 Fe (Fe–N/P–Fe 115 to 180°).", "The formation energy is relative to bcc Ba, ferromagnetic bcc Fe, black P (measured enthalpies usually start from red P or else from white P, which lies higher) and N₂ molecules.", "In its magnetic order, a distortion shifts atoms by up to 0.03 Å, which is averaged out in the structure that is given."]}, "run_times": {"relaxation_and_ground_state": ["The learned potential PET-OMat, first guess at the structure, which DFT may not use (7 atoms): 9 s on 4 vCPUs (AMD EPYC).", "r²SCAN single point, 4 runs (7 atoms): from 8 s (320 k-points, light settings) to 18 s (72 k-points, spin-polarised) on 4 vCPUs (AMD EPYC), summing to 55 s.", "r²SCAN single point, 42 runs (spin-polarised): from 7 s (14 atoms, 160 k-points, light settings) to 35 s (28 atoms, 100 k-points, light settings) on 16 vCPUs, summing to 11 min.", "r²SCAN relaxation, 6 runs (spin-polarised): from 16 s (7 atoms, 288 k-points, 6 steps) to 42 s (28 atoms, 36 k-points, 7 steps) on 16 vCPUs (AMD EPYC), summing to 3.2 min.", "r²SCAN single point with band energies, 2 runs (28 atoms, 72 k-points, spin-polarised): 33 s (bands at 20 k-points) and 71 s (bands at 89 k-points) on 16 vCPUs (AMD EPYC).", "Together these used 4.2 vCPU-hours."]}}